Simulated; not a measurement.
{"material": "amorphous Sn₇₉Si₂₁ oxide", "nominal_atomic_percent": {"O": 66.67, "Si": 7.0, "Sn": 26.33}, "how_its_cells_were_made": "The learned potential PET-MAD-S 1.6 cooled 6 melts of about 100 atoms (starting temperature 3300 to 3800 K) at 73 to 83 K/ps, with its pressure corrected to DFT's, to 45% of their starting temperature, and then to 300 K in a few ps. VASP, in r²SCAN+rVV10 without spin, then relaxed each glass's atoms and volume at 0 K. Springs kept the hot anions from pairing. So fast a quench leaves more disorder than a real glass has, and the composition may really crystallise or unmix.", "cell": "Number 5 of 6. One cell's values scatter about the glass's.", "atoms_in_the_cell": {"O": 66, "Si": 7, "Sn": 26}, "structure": {"method": "A learned potential's quench, last relaxed in r²SCAN+rVV10 by our DFT code.", "cubic_cell_side_angstrom": 10.812, "positions_angstrom": {"O": [[2.28, 1.61, 7.34], [5.26, 9.86, 10.33], [2.82, 8.85, 0.17], [7.77, 0.41, 9.6], [9.14, 1.56, 0.78], [6.11, 7.74, 9.13], [0.11, 0.7, 2.41], [9.57, 7.1, 6.13], [9.38, 1.79, 4.73], [4.14, 3.96, 0.45], [6.41, 9.92, 4.85], [3.62, 10.32, 5.85], [3.34, 6.48, 9.97], [4.86, 8.02, 4.56], [5.22, 1.42, 0.62], [4.49, 2.45, 5.57], [7.29, 2.63, 8.06], [2.95, 9.91, 8.57], [6.75, 7.9, 6.54], [10.71, 9.36, 0.05], [7.23, 7.41, 3.94], [8.18, 8.9, 0.68], [0.77, 10.3, 6.59], [10.19, 5.94, 8.44], [10.73, 6.06, 3.84], [0.66, 8.51, 8.43], [10.56, 2.09, 6.97], [5.03, 3.62, 3.5], [3.79, 5.11, 7.19], [9.11, 9.26, 5.13], [10.28, 3.6, 3.2], [8.73, 10.78, 7.02], [7.06, 2.52, 2.85], [0.26, 3.4, 0.66], [4.64, 6.72, 1.62], [0.39, 6.53, 0.4], [2.59, 10.62, 2.97], [10.32, 8.58, 2.79], [9.38, 3.18, 9.41], [9.77, 4.47, 6.13], [8.85, 8.53, 8.71], [1.44, 7.79, 5.74], [5.65, 5.45, 5.34], [3.53, 5.7, 4.0], [1.95, 5.01, 1.76], [5.68, 5.19, 8.85], [8.33, 0.09, 2.95], [2.05, 3.76, 9.59], [4.02, 7.77, 7.49], [2.47, 0.78, 0.08], [6.77, 3.21, 10.56], [1.72, 4.47, 5.22], [8.95, 6.31, 2.13], [6.6, 5.14, 1.95], [8.03, 5.93, 10.42], [5.62, 0.25, 7.97], [2.36, 2.3, 2.36], [8.82, 4.07, 1.1], [7.81, 5.54, 7.46], [0.2, 0.62, 8.86], [2.1, 7.68, 2.77], [6.79, 1.71, 5.3], [4.5, 2.58, 8.63], [4.91, 9.42, 2.23], [4.96, 1.05, 3.42], [1.32, 1.64, 4.63]], "Si": [[9.41, 5.73, 7.04], [1.57, 1.09, 3.12], [9.62, 2.96, 0.17], [6.4, 8.33, 5.06], [7.96, 5.5, 1.16], [5.77, 2.22, 4.16], [0.85, 0.96, 7.35]], "Sn": [[3.8, 4.49, 9.15], [2.72, 6.84, 1.11], [7.51, 4.41, 9.09], [8.95, 1.51, 8.24], [4.34, 10.06, 3.98], [5.69, 3.25, 1.5], [6.02, 1.54, 9.5], [1.44, 10.13, 9.92], [1.78, 6.51, 4.3], [4.17, 1.18, 7.09], [2.27, 3.15, 0.63], [9.05, 2.01, 2.78], [4.21, 8.31, 9.47], [4.0, 10.63, 1.03], [5.64, 6.39, 7.21], [10.76, 5.18, 1.94], [9.28, 7.5, 3.99], [5.37, 6.26, 3.37], [8.11, 0.23, 5.04], [9.9, 9.02, 6.99], [10.24, 7.45, 9.77], [7.23, 9.25, 9.82], [0.1, 3.18, 5.15], [2.47, 8.96, 6.86], [9.61, 9.97, 1.66], [3.78, 4.28, 5.36]]}}, "density": {"method": "The volume that VASP's r²SCAN+rVV10 gave after the learned potential's quench.", "known_error": "It was 4% from the measured density (root mean square) in 45 oxide glasses and dense films.", "g_per_cm3": 5.7}, "thermal_conductivity": {"method": "Calculated by the harmonic theory of Allen and Feldman, in r²SCAN+rVV10 without spin, by our plane-wave PAW DFT code. That relaxed the cell's atoms again at its volume, to 0.003 eV/Å, and found its force constants by perturbation theory, at 500 eV and Γ. They were interpolated to 4×4×4 wavevectors, with the long-ranged forces of the Born charges. A mode's diffusivity sums its couplings to the others by the heat flux, and we gave that sum's delta function a Gaussian's standard deviation of 1.2 meV, which is four spacings of the lower half of the modes. The modes have Bose–Einstein statistics, and the structure is frozen at every temperature. Anharmonicity, the long free paths of sound waves, any electrons' heat and a film's interfaces are left out.", "known_error": "It usually reads low, and it failed its check on films. For about 55 bulk oxide glasses at room temperature, it gave a median 0.8 of the measured value, and 0.65 to 1.1 for eight in ten. About a quarter of those were measured as diffusivities, which we multiplied by our own heat capacities. For 19 oxide and nitride films the median was 0.8 too, but that range was 0.5 to 1.6, and it predicted the changes between one laboratory's films no better than assuming none. In–Zn and In–Ga–Zn oxides read 0.45 to 0.75, and no oxide of Hf or Zr could be checked. Other temperatures are nearly unchecked, and the cold values can be much lower still, as Si₃N₄'s was at 100 K.", "cautions": ["Some of these results are doubtful; see the notes after them."], "at_300_k_w_per_m_k": 0.66, "along_x_y_and_z_at_300_k_w_per_m_k": [0.624, 0.673, 0.683], "by_temperature_w_per_m_k": {"100 K": 0.368, "150 K": 0.486, "200 K": 0.566, "250 K": 0.621, "300 K": 0.66, "400 K": 0.709, "500 K": 0.736, "600 K": 0.752}, "notes_on_the_results": {"cautions": ["In this cell, some interpolated modes away from Γ are imaginary, and are left out."]}}, "dielectric_response": {"method": "Perturbation theory in r²SCAN+rVV10 by our DFT code, on a shifted 2×2×2 mesh, with the ions' part from the harmonic modes at Γ. One soft mode can dominate that part in a cell.", "known_error": "These weren't themselves checked against measurements. In 356 oxide cells both constants were a median 2% above those of a method in VASP, whose static constant erred by about 25% against measured oxides. That one was 1.6 to 1.8 times too high for five of nine films with much La or Zr, and only 0.4 to 0.6 of the four highest measured constants, those of Nb₂O₅, SrTa₂O₆, LaLuO₃ and a bismuth borate.", "electronic_dielectric_constant": 3.87, "static_dielectric_constant": 13.1, "mean_born_charges_e": {"O": -1.97, "Si": 3.34, "Sn": 4.11}}, "run_times": ["r²SCAN+rVV10 relaxation, perturbation theory with a field and Allen–Feldman sums in our DFT code (99 atoms): 575 s on 16 vCPUs (AMD EPYC)."]}